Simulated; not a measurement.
{"formula": "TaMn5Al4", "space_group": "P4/mmm", "property": "magnetocrystalline anisotropy and orbital moments", "method": {"name": "r²SCAN with spin–orbit coupling, in the projected form, by second variation, summed by tetrahedra", "program": "dft", "known_error": "On 20 ferromagnetic metals in our tests, given their measured structures and orders, it had the measured easy direction for 16 and the anisotropy constant within a factor of two for 10, but another order can reverse its sign. r²SCAN has no unique form for spins that can tilt. On 60 random magnets with small cells, in the DFT code but with smearing, older PAW data and coarser k-meshes, the spin–orbit part in its multicollinear form, which we trust less, differed from the projected form's by a median of 21%, and had the other sign for 6. In the projected form, second variation came within 10% of self-consistent runs for 56 of the 58 of those that had both."}, "notes": ["These values belong to the calculated collinear order, which may well not be the real one, and another order would have others.", "With so heavy an element, second variation can be a third off a self-consistent result.", "The anisotropy is for 0 K, and includes the dipolar energy. We haven't tested the orbital moments against measurements.", "The remaining notes are on the crystal's structure and ground state.", "r²SCAN can give a metal moments that are too large, or that the real one lacks, and can choose the wrong order.", "r²SCAN's large moments on Mn made several metals' volumes over 5% too large in our tests."], "caution": "The crystal's structure or ground state is in some doubt; see the notes after the results.", "structure": {"cell": {"a": 2.788, "c": 18.601}, "sites": [["Ta", "1a", 0, 0, 0], ["Mn", "1d", 0.5, 0.5, 0.5], ["Mn", "2h", 0.5, 0.5, 0.1106], ["Mn", "2h", 0.5, 0.5, 0.3079], ["Al", "2g", 0, 0, 0.2124], ["Al", "2g", 0, 0, 0.4038]], "relaxed_in": "r²SCAN", "starting_structure": "a calculated one from the Alexandria database"}, "values": {"anisotropy_constant_MJ_per_m3": 3.14, "anisotropy_energy_meV_per_magnetic_atom": 0.57, "easy_axis": "c", "direction_is_clear_of_the_k_point_error": true, "orbital_moments_μB": {"spins along c": {"Mn1": 0.015, "Mn2": -0.002, "Mn3": 0.016}, "spins along a": {"Mn1": 0.013, "Mn2": 0.012, "Mn3": 0.012}}}, "ground_state": {"method": "r²SCAN", "program": "dft", "energy_above_hull_meV_per_atom": 44, "magnetic_order": "antiferromagnetic"}, "notes_on_the_results": {"notes": ["In the calculated order, spins are parallel out to 2.79 Å, and opposed in all of the Mn1–Mn3 pairs at 3.57 Å and in all of the Mn2–Mn3 pairs at 3.67 Å. An element's sites are numbered as they come in the structure. The real crystal's pattern can be another.", "Spin–orbit coupling is added to the collinear state by second variation. In r²SCAN the spin moments within atomic spheres are Mn1 ±3.18, Mn2 ±3.48, Mn3 ±3.17 μB.", "The easy axis is c. Spins at right angles to it, along a, cost 0.57 meV per magnetic atom more, so K = 3.14 MJ/m³, to within about 0.02 from the k-points and how they are summed.", "In meV per magnetic atom, the energy along a less that along c is made of +0.74 from spin–orbit coupling in second variation with smearing, +0.00 from removing the smearing and −0.18 from the dipolar fields between the atoms (without a sample's shape). Half the change in each element's spin–orbit energy is Ta +0.57, Mn +0.14, Al +0.00. That splits what two elements cause together equally between them, and would add up to the first part if second order were exact.", "Orbital moments are means over a site's atoms, projected on orthogonalised (Löwdin) atomic orbitals, in second variation, and positive where parallel to the atom's spin.", "The dipolar part is summed over the spin density of the run without spin–orbit coupling. It leaves out each atom's field on itself, taking an atom to be all the points that lie nearest to it.", "In its projected form, r²SCAN sees the spin density only along the direction that is being tested, so a tilt of the spins away from that direction has no exchange field.", "The finest k-mesh has 1,352 points. The directions' energies are summed on it by tetrahedra, which have no smearing but converge more slowly with the k-mesh. The density, the spin and orbital moments and the elements' shares have a Gaussian smearing of 0.1 eV. The PAW data and the cutoff, of 528 eV, are the defaults of the DFT code.", "The remaining notes are on the crystal's structure and ground state.", "The crystal's relaxation moved far from the starting structure."]}, "run_times": {"this_property": ["r²SCAN single point (20 atoms, 169 k-points, spin-polarised): 41 s on 8 vCPUs (Intel Xeon).", "NumPy and SciPy, dipolar sum over the spin density: 20 s on 8 vCPUs (Intel Xeon).", "r²SCAN single point with force-theorem magnetic anisotropy, continued from the converged state, 2 runs (20 atoms, 169 k-points, spin-polarised): 2.6 min and 10 min (1,352-point k-mesh for the non-self-consistent bands) on 8 vCPUs (Intel Xeon).", "Together these used 1.9 vCPU-hours."]}}